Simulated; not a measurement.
{"formula": "TaMoPt2", "space_group": "I4/mmm", "property": "optical response and colour of a metal", "method": {"name": "r²SCAN", "program": "dft", "known_error": "In our tests on 21 metals, its reflectance near 633 nm missed the measured one by 4 percentage points in the median, but by 19 to 28 in copper, TiN and AuAl₂, and in an earlier test by 38 in VN."}, "notes": ["The spectrum is that of independent particles, without local fields or spin–orbit coupling. The free electrons' damping isn't calculated, but taken as 0.1 eV. The transitions between bands are smeared by 0.1 eV, and their lifetimes, which would smooth peaks and dips, are left out.", "A reflectance is a flat surface's at normal incidence, and the colour is that of its mirror reflection in daylight. They and ε are means over polarisations. The film is free-standing and has that mean ε, and the sunlight is AM1.5G. The sphere is far smaller than the wavelength, and a value for a range is a mean over photon energy.", "These are the figures of the magnetic order that is given, and can change much with that order. The plasma energy and colour can be far off if the moments are false.", "The lowest plasmon is taken as the first energy at which ε₁ rises through zero with an ε₂ under 2, or under 5 if that zero is sharp. The strongest peak of energy loss can lie far higher. Over 8 eV ε₁ often grazes zero, so the plasmon can be many eV wide, and another zero could have counted. Its energy hasn't been tested against measurement."], "caution": "The crystal's structure or ground state is in some doubt; see the notes after the results.", "structure": {"cell": {"a": 3.898, "c": 8.228}, "sites": [["Ta", "2a", 0, 0, 0], ["Mo", "2b", 0, 0, 0.5], ["Pt", "4d", 0, 0.5, 0.25]], "relaxed_in": "r²SCAN", "starting_structure": "a calculated one from the Alexandria database"}, "values": {"unscreened_plasma_energy_of_free_electrons_eV": 5.22, "polarisation_of_plasmon_and_onset": "none, as they are those of the mean ε", "lowest_plasmon_eV": 13.93, "interband_onset_eV": null, "reflectance_percent": {"450 nm": 59, "550 nm": 60, "633 nm": 61, "650 nm": 62}, "permittivity_at_633_nm": {"ε1": 0.0, "ε2": 34}, "interband_ε2": {"0.5 eV": 29, "0.75 eV": 32, "1 eV": 39, "1.25 eV": 54, "1.5 eV": 44, "2 eV": 34, "3 eV": 19, "5 eV": 14}, "colour_CIELAB": {"L*": 82, "a*": 0, "b*": 1, "C*": 1}, "sunlight_absorbed_by_an_opaque_piece_percent": 37, "daylight_through_a_10_nm_film_percent": 13, "width_of_hyperbolic_range_eV": 0.0, "absorption_of_a_small_sphere_in_water_um2_per_um3": {"400 to 700 nm": 10, "700 to 1350 nm": 3.3}, "mean_interband_ε2_from_800_to_2500_nm": 40}, "ground_state": {"method": "r²SCAN", "program": "dft", "energy_above_hull_meV_per_atom": 77, "magnetic_order": "ferromagnetic", "kind_of_order_is_decided_in_this_method": false}, "notes_on_the_results": {"notes": ["The free electrons' plasma energy is 5.22 eV (5.2 across c and 5.3 along c). The mean ε₁ first rises through zero at 0.77 eV, but with an ε₂ of 38 that is too damped to count as a plasmon. The lowest zero that is sharp, or has little loss, is the plasmon at 13.93 eV.", "Up to 8 eV, the mean ε₂ of the transitions between bands has a local peak of 55 at 1.3 eV. It is already over 1 at 0.3 eV, the lowest energy that is looked at, so no onset is given. A clear window, in which it stays under 1 just above the plasmon, is looked for only where the plasmon lies under 5 eV.", "At 633 nm, by axis, ε is 0.35 + 40i across c and −0.70 + 22i along c. Depending on the polarisation, it reflects 64% across c and 56% along c, a contrast of 8 points.", "The absorption of a small sphere of it in water has no strong, clear peak between 0.5 and 5 eV, but rises to 37 μm² per μm³ by 5 eV. The sphere's plasmon needs ε₁ near −3.5 and a small ε₂.", "From 2.08 eV to 4.91 eV, ε₁ is negative for one polarisation and positive for another, and that is the widest of several such stretches. But to count as hyperbolic it has to be larger in size than ε₂ in both, and no such range is 0.05 eV wide. Within that stretch it comes nearest at 4.48 eV, where ε is −5.8 + 14i across c and 7.2 + 15i along c.", "The remaining notes are on the crystal's structure and ground state.", "The magnetic order is undecided, since the lowest states are too close to rank with confidence. DFT often gives a metal weak moments that the real one lacks, so this one's may not be real."]}, "run_times": {"this_property": ["r²SCAN single point with independent-particle optics (4 atoms, 3,456 k-points, 73 bands, k·p interpolation between the k-points, spin-polarised): 2.6 min on 4 vCPUs (Intel Xeon)."]}}